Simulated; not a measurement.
{"formula": "HgSnSe", "space_group": "P3m1", "property": "lattice thermal conductivity", "of": {"temperature_K": 300}, "method": {"name": "the phonons' Boltzmann equation with three-phonon, four-phonon and isotope scattering but none by electrons, and wave-like tunnelling between branches, on forces from r²SCAN+rVV10", "program": "The DFT code, phono3py 4.13 and FourPhonon 1.3, with our own scripts for the force constants", "known_error": "In our tests near 300 K, some in PBEsol, crystals that were too anharmonic for this method or had imaginary modes came out at 0.3 to 4 times the measured value."}, "notes": ["The crystal is taken as perfectly ordered, and any mixing of its elements on one kind of site, as in a solid solution, would usually lower the conductivity, and greatly if their masses differ widely.", "The supercells' electrons are smeared by 0.2 eV, which weakens any anomaly that comes from the Fermi surface.", "Wavevectors q are in the reciprocal axes of the conventional cell.", "The values leave out spin–orbit coupling."], "caution": "Some of these results are doubtful; see the notes after them.", "values": {"conductivity_W_per_m_K": null}, "structure": {"cell": {"a": 4.23, "c": 5.324}, "sites": [["Hg", "1a", 0, 0, 0], ["Sn", "1b", "1/3", "2/3", 0.3514], ["Se", "1c", "2/3", "1/3", 0.6195]], "relaxed_in": "r²SCAN+rVV10", "starting_structure": "a calculated one from the Alexandria database"}, "ground_state": {"method": "r²SCAN+rVV10", "program": "dft", "energy_above_hull_meV_per_atom": 82, "magnetic_order": "none"}, "notes_on_the_results": {"notes": ["The conductivity isn't settled, since in displacements as large as thermal motion's at 300 K the cubic forces are 30.4% of the harmonic ones, and we trust force constants of the lattice at rest only up to 30%. Its phonons' widths are on average 7.2% of their frequencies. The fitted force constants give no imaginary phonon.", "The solution itself came to 0.83 W/(m K), as a mean over directions. That and the figures below may be far off, and count as no values. In our tests, crystals that were too anharmonic mostly came out at 0.4 to 0.9 times their measured conductivities, but CuI at 4 times. The force constants were fitted to the forces in 128 randomly displaced supercells, without the long-range forces of Born charges, which need a gap.", "By direction, the solution came to 0.90 W/(m K) in the plane of a and b, and 0.70 along c.", "In r²SCAN+rVV10 the crystal has no gap, or one of under 0.1 eV. Heat that electrons carry, which is most of a good metal's, is left out, and so is their scattering of phonons. In our test, InAs, InSb and black phosphorus, whose calculated gaps are under 0.1 eV, came within 13% of their measured conductivities. Cu, TiC and θ-TaN came within 15% of the lattice's part in published calculations that have that scattering, but W was 4 times as high. Al was about 2 to 3.5 times as high as published even without it. TiN, HfN, TaC and NbC, which were checked for their high values, were 4 to 9 times as high as published lattice parts.", "The heat capacity is 1.48 MJ/(m³ K). In displacements as large as classical thermal motion's, the cubic forces are 30% of the harmonic ones. The strongest bonds set that figure, which says little of a loosely held atom. Over all the modes, most of which carry little heat, the phonons' widths are on average 7.2% of their frequencies. Four-phonon collisions make 20% of the scattering of those that carry the heat.", "Half of the heat is carried by phonons below 30 cm⁻¹, and nine tenths below 121, in a spectrum that reaches 168. Half is carried by free paths of over 3.3 nm, in modes that hold 6.4% of the heat capacity. Half is carried by phonons that are faster than 1.3 km/s, and half by those that live longer than 3.6 ps. These medians follow whichever modes still carry the heat, so more scattering can raise them.", "By frequency, in steps of 20 cm⁻¹ from zero, the shares of the heat are 26, 38, 5, 5, 6, 10 and 8%, with 3% above 140. By branch, counted from the lowest at each wavevector, the first 6 carry 27, 24, 18, 3, 3 and 4%, and the other 3 together 23%.", "These are the 8 modes with the largest shares of the heat on this mesh of 5,415 wavevectors, each with its number of equivalent wavevectors, its frequency, speed and lifetime, and their joint share: branch 2 at q = (1/19, 0, 0), ×6, 7 cm⁻¹, 1.7 km/s, 44 ps, 1.8%; branch 3 at q = (1/19, 0, 0), ×6, 12 cm⁻¹, 2.7 km/s, 17 ps, 1.8%; branch 1 at q = (1/19, 0, 1/15), ×6, 7 cm⁻¹, 1.7 km/s, 36 ps, 1.4%; branch 1 at q = (1/19, 0, 0), ×6, 6 cm⁻¹, 1.6 km/s, 31 ps, 1.2%; branch 3 at q = (0, 0, 1/15), ×2, 9 cm⁻¹, 2.1 km/s, 54 ps, 1.1%; branch 1 at q = (1/19, 1/19, 1/15), ×12, 10 cm⁻¹, 1.6 km/s, 19 ps, 0.9%; branch 2 at q = (1/19, 1/19, 1/15), ×12, 13 cm⁻¹, 2.0 km/s, 10 ps, 0.9%; branch 3 at q = (1/19, 0, 1/15), ×6, 14 cm⁻¹, 2.3 km/s, 14 ps, 0.9%. The modes nearest Γ also stand for the longer waves that the mesh misses, so their shares, and those of the lowest frequencies, depend on the mesh. The four-phonon rates are sampled at random, so the lifetime and share of a mode that is scattered mostly that way can be far off.", "It would be 22% higher without four-phonon scattering, the same with one isotope of each element, and 1% higher by relaxation times. Tunnelling between modes gives 16% of it, or 0.14 W/(m K), which is left out of the shares of the heat above. Our own correction for the longest sound waves, which phono3py's mesh samples poorly, gives 4% of the conductivity. In grains of 100 nm, whose walls scatter every phonon, it is 0.77 W/(m K), or 93% as much. That includes 0.14 W/(m K) of tunnelling, which was calculated again with the walls' scattering added to the modes' widths. Of the heat in those grains, tunnelling aside, half is carried below 32 cm⁻¹ and nine tenths below 122, and the lowest three branches carry 66%. With tunnelling, the conductivity within such a grain is 0.83 W/(m K) along a, 0.83 along b and 0.63 along c. Tunnelling isn't calculated again for the mean values without four-phonon scattering and with one isotope of each element, but is held at 0.14 W/(m K).", "By the fitted force constants, the lowest optical mode at Γ is 67 cm⁻¹, moving the atoms mostly perpendicular to c, with 50% of its kinetic energy on Hg, 27% on Sn and 24% on Se; and the lowest mode of the waves that double the cell, at L, is 27 cm⁻¹, with 66% of its kinetic energy on Hg, 23% on Sn and 11% on Se. Under 40 cm⁻¹ the fit can be off by tens of cm⁻¹, and can hide a weak instability. A mode can be low because its atoms are heavy, so these shares needn't show which atom is held most loosely.", "At 300 K its phonons are strongly damped. Heat then also shifts their frequencies, which is left out, and can change the value by a third or more.", "A separate calculation of its harmonic spectrum, by frozen waves, found no imaginary mode at its own wavevectors.", "The remaining notes are on the crystal's structure and ground state.", "Another structure of this formula, one from Alexandria in space group Cmme, lies 39 meV per atom below the crystal.", "The ground state's bands, in r²SCAN+rVV10, touch or overlap only slightly, and that functional can close a real gap.", "Spin–orbit coupling takes the ground state's density of states at the Fermi level from 0.13 to 0.15 per eV per atom."]}, "run_times": {"this_property": ["Drawing of randomly displaced supercells: 2 s on 4 vCPUs (AMD EPYC).", "r²SCAN+rVV10 single point, 132 runs: from 11 s (18 atoms, 36 k-points) to 47 s (30 atoms, 64 k-points) on 16 vCPUs, summing to 45 min.", "phono3py and FourPhonon, phonon Boltzmann transport with three-phonon scattering and randomly sampled four-phonon processes, after a fit of force constants to given forces (3 atoms, 5,415 three-phonon q-points): 4.1 min on 16 vCPUs (AMD EPYC).", "Together these used 13 vCPU-hours."]}}